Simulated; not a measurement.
{"formula": "Mg3Pd3Ga", "space_group": "R-3m", "property": "electric field gradients and quadrupole couplings", "method": {"name": "r²SCAN", "program": "our DFT code", "known_error": "In our tests on 74 crystals, 83 quadrupole couplings of various elements lay typically 10% from the measured ones, and within 25% four times in five, though small ones can be far off."}, "notes": ["The gradients are for atoms at rest. Vzz is the tensor's principal value of largest size. A coupling is the size of eQVzz/h, for the isotope's tabulated quadrupole moment Q (Stone, IAEA, INDC(NDS)-0833, 2021).", "The gradient at Pd is what is left of large parts that cancel. In our repeats of gradients over 0.3 × 10²¹ V/m² that passed our other checks, our DFT code's and VASP's sizes differed by over a quarter at 3 of 36 sites of Pd and 12 of 55 of Pt."], "caution": "Some of these results are doubtful; see the notes after them.", "structure": {"cell": {"a": 8.671, "c": 5.511}, "sites": [["Mg", "9d", 0.5, 0, 0.5], ["Pd", "9e", 0.5, 0, 0], ["Ga", "3b", 0, 0, 0.5]], "relaxed_in": "r²SCAN", "starting_structure": "a calculated one from the Alexandria database"}, "values": {"sites": {"Mg": {"Vzz_1e21_V_per_m2": 2.38, "asymmetry": 0.25, "isotope": "25Mg", "quadrupole_coupling_size_MHz": 11.4, "highest_NQR_line_MHz": 3.39}, "Pd": {"Vzz_1e21_V_per_m2": 8.15, "asymmetry": 0.16, "isotope": "105Pd", "quadrupole_coupling_size_MHz": 130, "highest_NQR_line_MHz": 38.8}, "Ga": {"Vzz_1e21_V_per_m2": 6.45, "asymmetry": 0.0, "Vzz_axis": "along c", "isotope": "69Ga", "quadrupole_coupling_size_MHz": 26.7, "highest_NQR_line_MHz": 13.3}}}, "ground_state": {"method": "r²SCAN", "program": "our DFT code", "energy_above_hull_meV_per_atom": 59, "magnetic_order": "none"}, "notes_on_the_results": {"notes": ["By Löwdin's projections, Ga's p orbital along the axis of Vzz holds 0.91 electrons, and the two across it 0.96 each on average. These counts move charge from anions to cations, so they compare only between sites with like neighbours, and to about 0.03 electron. In our tests an imbalance of under 0.2 electron followed the gradient poorly.", "At Mg and Pd, a coarser mesh of k-points may change the gradient by up to a quarter, or by 0.04 × 10²¹ V/m² where it is small."]}, "run_times": {"this_property": ["Our DFT code, r²SCAN single point with electric field gradients (7 atoms, 3,500 k-points): 14 s on 16 vCPUs (AMD EPYC).", "Our DFT code, r²SCAN single point with electric field gradients (7 atoms, 12×12×12 k-mesh): 25 s on 4 vCPUs (AMD EPYC).", "Our DFT code, r²SCAN single point (7 atoms, 9×9×9 k-mesh): 15 s on 4 vCPUs (AMD EPYC).", "Together these used 6.4 vCPU-minutes."]}}